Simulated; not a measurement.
{"formula": "Mn(CO3)2", "space_group": "P2_1/c", "property": "phonon spectrum", "method": {"name": "harmonic phonons by finite displacements in r²SCAN+U", "program": "The DFT code for the forces and phonopy 4.13 for the dynamical matrices, with our own scripts for the force constants, their interpolation and the sums", "known_error": "In our tests of r²SCAN on magnetic insulators, mostly with a U, the highest optical frequency at Γ, without any longitudinal shift, was typically 1% from the measured one and at worst 35% (17 crystals), and the entropy, which lacks the spins' part, up to 22% too low (4). Those tests had phonopy's usual interpolation, and not this one, which hasn't been tested against measurement. It's least sure for the softest sound waves, which it can make too stiff or too soft, and so for the displacements, above all in layers, chains or molecules."}, "notes": ["The force constants are from frozen waves at 8 distinct wavevectors, on a superlattice that is at least 9 Å across. One further wave was calculated apart, and the interpolation doesn't use it.", "The LO–TO splitting is from Born charges and ε∞ found by perturbation theory with PBEsol+U, on the crystal as relaxed in PBEsol+U, with a U of 3.9 eV on Mn, so the longitudinal modes and the highest frequency are less sure than the rest.", "On a superlattice under 10 Å across the displacements may be off by 5% or more, since it has few of the long waves on which they rest.", "The sums over the modes are given whether or not the crystal survives to each temperature, and leave out anharmonicity, thermal expansion and the spins' part.", "An instability between the calculated wavevectors could be missed, as could a weak one to a uniform strain.", "The Debye temperature is that of a Debye spectrum with the same mean frequency, and can lie far from the usual one, which rests on the sound waves.", "Wavevectors q are in the reciprocal axes of the conventional cell.", "The remaining notes are on the crystal's structure and ground state.", "In our tests on oxides, the gap in r²SCAN with a U missed measured ones by 0.5 eV on average, and was about as often too wide as too narrow.", "r²SCAN+U can choose the wrong magnetic order, or give one to a crystal that really has none."], "structure": {"cell": {"a": 4.507, "b": 5.295, "c": 8.779, "beta": 120.33}, "sites": [["Mn", "2a", 0, 0, 0], ["C", "4e", 0.3509, 0.2444, 0.3473], ["O", "4e", 0.0764, 0.2696, 0.3541], ["O", "4e", 0.354, 0.7096, 0.5161], ["O", "4e", 0.3409, 0.1628, 0.208]], "relaxed_in": "r²SCAN+U (U = 1.7 eV on Mn)", "starting_structure": "a calculated one from the Open Quantum Materials Database"}, "values": {"has_imaginary_modes": false, "highest_frequency_cm-1": 1574, "optical_frequencies_at_gamma_cm-1": [88, 139, 155, 178, 195, 202, 237, 237, 254, 273, 277, 280, 287, 303, 308, 316, 352, 354, 357, 374, 390, 402, 407, 407, 427, 493, 501, 697, 698, 711, 718, 721, 723, 738, 742, 794, 799, 799, 806, 1124, 1128, 1133, 1135, 1336, 1359, 1379, 1390, 1398, 1404, 1430, 1554], "frequencies_at_zone_boundary_cm-1": {"q = (0, 1/2, 1/2)": [67, 67, 107, 107, 145, 145, 173, 173, 215, 215, 241, 241, 272, 272, 275, 275, 303, 303, 345, 345, 361, 361, 392, 392, 406, 406, 408, 408, 506, 506, 699, 699, 715, 715, 719, 719, 741, 741, 793, 793, 809, 809, 1126, 1126, 1136, 1136, 1342, 1342, 1387, 1387, 1408, 1408, 1524, 1524], "q = (0, 0, 1/2)": [88, 88, 105, 105, 127, 127, 176, 176, 200, 200, 260, 260, 264, 264, 284, 284, 286, 286, 350, 350, 359, 359, 387, 387, 414, 414, 445, 445, 504, 504, 702, 702, 712, 712, 725, 725, 738, 738, 795, 795, 805, 805, 1130, 1130, 1130, 1130, 1351, 1351, 1399, 1399, 1416, 1416, 1553, 1553], "q = (0, 1/2, 0)": [91, 91, 96, 96, 111, 111, 195, 195, 221, 221, 248, 248, 254, 254, 278, 278, 295, 295, 340, 340, 364, 364, 397, 397, 409, 409, 443, 443, 505, 505, 701, 701, 712, 712, 722, 722, 739, 739, 795, 795, 809, 809, 1129, 1129, 1131, 1131, 1341, 1341, 1404, 1404, 1408, 1408, 1521, 1521], "q = (1/2, 0, 0)": [107, 136, 144, 145, 156, 158, 184, 216, 224, 242, 261, 269, 271, 279, 290, 296, 311, 311, 313, 316, 352, 372, 374, 380, 382, 389, 406, 409, 490, 493, 683, 686, 713, 714, 720, 727, 746, 747, 789, 794, 803, 807, 1126, 1130, 1133, 1133, 1350, 1357, 1395, 1396, 1403, 1427, 1533, 1574], "q = (1/2, 0, 1/2)": [113, 113, 143, 143, 170, 170, 192, 192, 234, 234, 261, 261, 276, 276, 281, 281, 295, 295, 348, 348, 355, 355, 379, 379, 389, 389, 429, 429, 475, 475, 697, 697, 707, 707, 725, 725, 745, 745, 793, 793, 805, 805, 1127, 1127, 1132, 1132, 1351, 1351, 1394, 1394, 1428, 1428, 1548, 1548], "q = (1/2, 1/2, 1/2)": [118, 118, 153, 153, 160, 160, 212, 212, 240, 240, 256, 256, 261, 261, 288, 288, 308, 308, 327, 327, 353, 353, 385, 385, 391, 391, 399, 399, 492, 492, 685, 685, 714, 714, 724, 724, 744, 744, 795, 795, 802, 802, 1128, 1128, 1132, 1132, 1360, 1360, 1405, 1405, 1410, 1410, 1530, 1530], "q = (1/2, 1/2, 0)": [122, 122, 149, 149, 164, 164, 211, 211, 239, 239, 242, 242, 273, 273, 289, 289, 297, 297, 344, 344, 359, 359, 376, 376, 383, 383, 436, 436, 471, 471, 696, 696, 706, 706, 728, 728, 744, 744, 793, 793, 803, 803, 1127, 1127, 1132, 1132, 1359, 1359, 1394, 1394, 1426, 1426, 1525, 1525]}, "dispersion_cm-1": {"(ζ, 0, 0)": {"ζ = 0": [0, 0, 0, 88, 139, 155, 178, 195, 202, 237, 237, 254, 273, 277, 280, 287, 303, 309, 316, 352, 354, 357, 374, 390, 403, 407, 407, 485, 493, 520, 697, 698, 711, 719, 721, 723, 738, 743, 794, 799, 799, 806, 1124, 1128, 1135, 1135, 1359, 1379, 1390, 1398, 1404, 1430, 1493, 1554], "ζ = 1/4*": [81, 98, 110, 145, 154, 163, 191, 198, 202, 227, 244, 261, 268, 269, 280, 289, 297, 299, 329, 341, 344, 355, 384, 385, 396, 416, 450, 456, 472, 494, 691, 692, 714, 716, 725, 731, 738, 741, 792, 795, 804, 805, 1120, 1123, 1137, 1137, 1367, 1369, 1388, 1408, 1417, 1422, 1512, 1552], "ζ = 1/2": [107, 136, 144, 145, 156, 158, 184, 216, 224, 242, 261, 269, 271, 279, 290, 296, 311, 311, 313, 316, 352, 372, 374, 380, 382, 389, 406, 409, 490, 493, 683, 686, 713, 714, 720, 727, 746, 747, 789, 794, 803, 807, 1126, 1130, 1133, 1133, 1350, 1357, 1395, 1396, 1403, 1427, 1533, 1574]}, "(0, ζ, 0)": {"ζ = 0": [0, 0, 0, 88, 139, 155, 178, 196, 202, 237, 238, 254, 273, 277, 281, 287, 303, 312, 316, 352, 354, 357, 390, 402, 407, 407, 427, 431, 501, 509, 697, 698, 711, 718, 721, 723, 739, 742, 799, 799, 806, 806, 1124, 1128, 1133, 1136, 1336, 1365, 1379, 1390, 1404, 1430, 1498, 1554], "ζ = 1/4*": [50, 54, 65, 97, 130, 133, 194, 197, 204, 232, 238, 253, 266, 269, 278, 287, 295, 302, 326, 348, 356, 362, 393, 403, 408, 408, 436, 437, 501, 508, 698, 700, 712, 716, 718, 726, 738, 741, 796, 797, 808, 808, 1126, 1129, 1132, 1135, 1338, 1355, 1388, 1398, 1405, 1421, 1504, 1543], "ζ = 1/2": [91, 91, 96, 96, 111, 111, 195, 195, 221, 221, 248, 248, 254, 254, 278, 278, 295, 295, 340, 340, 364, 364, 397, 397, 409, 409, 443, 443, 505, 505, 701, 701, 712, 712, 722, 722, 739, 739, 795, 795, 809, 809, 1129, 1129, 1131, 1131, 1341, 1341, 1404, 1404, 1408, 1408, 1521, 1521]}, "(0, 0, ζ)": {"ζ = 0": [0, 0, 0, 88, 139, 155, 178, 195, 202, 237, 237, 255, 277, 277, 280, 287, 303, 309, 316, 352, 354, 357, 374, 390, 407, 407, 412, 489, 493, 503, 697, 698, 711, 718, 721, 723, 738, 742, 794, 799, 799, 806, 1124, 1128, 1134, 1135, 1345, 1359, 1390, 1398, 1404, 1430, 1524, 1554], "ζ = 1/4*": [48, 54, 69, 113, 131, 142, 171, 185, 201, 226, 249, 256, 268, 273, 282, 286, 293, 296, 331, 355, 356, 356, 387, 397, 402, 410, 416, 480, 498, 504, 699, 701, 709, 716, 724, 724, 737, 741, 794, 796, 802, 806, 1126, 1128, 1133, 1134, 1346, 1357, 1393, 1403, 1404, 1426, 1535, 1557], "ζ = 1/2": [88, 88, 105, 105, 127, 127, 176, 176, 200, 200, 260, 260, 264, 264, 284, 284, 286, 286, 350, 350, 359, 359, 387, 387, 414, 414, 445, 445, 504, 504, 702, 702, 712, 712, 725, 725, 738, 738, 795, 795, 805, 805, 1130, 1130, 1130, 1130, 1351, 1351, 1399, 1399, 1416, 1416, 1553, 1553]}}, "density_of_states": {"bin_width_cm-1": 100, "percent_of_modes": [3, 11, 18, 14, 9, 1, 3, 15, 4, 0, 0, 7, 0, 7, 4, 4]}, "mean_frequency_cm-1": 619, "mean_frequency_by_element_cm-1": {"Mn": 332, "C": 982, "O": 547}, "debye_temperature_of_the_mean_frequency_K": 1188, "widest_gap_cm-1": 308, "branch_groups": [{"branches": 30, "range_cm-1": [0, 520], "kinetic_energy_percent": {"O": 72, "Mn": 19}}, {"branches": 8, "range_cm-1": [683, 747], "kinetic_energy_percent": {"O": 86, "C": 12}}, {"branches": 4, "range_cm-1": [789, 809], "kinetic_energy_percent": {"C": 69, "O": 30}}, {"branches": 4, "range_cm-1": [1117, 1140], "kinetic_energy_percent": {"O": 99}}, {"branches": 6, "range_cm-1": [1336, 1437], "kinetic_energy_percent": {"C": 72, "O": 27}}, {"branches": 2, "range_cm-1": [1493, 1574], "kinetic_energy_percent": {"C": 70, "O": 30}}], "zero_point_energy_meV_per_atom": 115.2, "vibrational_free_energy_meV_per_atom": {"50 K": 115, "100 K": 114, "200 K": 109, "298 K": 99, "600 K": 39, "1000 K": -89}, "vibrational_entropy_J_per_K_mol_atoms": {"50 K": 0.6, "100 K": 2.6, "200 K": 7.8, "298 K": 12.7, "600 K": 24.8, "1000 K": 35.8}, "isochoric_heat_capacity_J_per_K_mol_atoms": {"50 K": 1.4, "100 K": 4.9, "200 K": 10.5, "298 K": 14.2, "600 K": 20.1, "1000 K": 22.8}, "isochoric_specific_heat_at_298_K_J_per_g_K": 0.729, "mean_on_site_force_constant_N_per_m": {"Mn": 456, "C": 836, "O": 416}, "rms_displacement_along_one_axis_at_298_K_Å": {"Mn": 0.068, "C": 0.076, "O": 0.091}, "rms_displacement_along_one_axis_at_0_K_Å": {"Mn": 0.037, "C": 0.05, "O": 0.057}, "rms_displacement_by_axis_at_298_K_Å": {"Mn": {"a": 0.057, "b": 0.085, "c": 0.06}, "C": {"a": 0.067, "b": 0.087, "c": 0.072}, "O": {"a": 0.073, "b": 0.112, "c": 0.082}}}, "ground_state": {"method": "r²SCAN+U", "program": "dft", "energy_above_hull_meV_per_atom": 50, "magnetic_order": "ferromagnetic"}, "notes_on_the_results": {"notes": ["For the interpolation, each force constant, apart from the dipoles' part, which is summed by Ewald's method, is shared among its pair's periodic images, with weights that fall as the seventh power of their distance, and the shares are then adjusted to meet Born and Huang's conditions of rotational invariance and zero stress. That leaves the modes at the superlattice's own wavevectors as they were calculated.", "Calculated apart, the lowest mode is 39 cm⁻¹ at q = (1/8, 0, 0), where the interpolation gives 40.", "The optical frequencies at Γ are without the shift of the longitudinal modes, which takes none above the highest.", "The zone's boundary is listed only where a wave doubles the cell. The softest mode there has 54% of its kinetic energy on O and 37% on Mn.", "The forces are those of its calculated ferromagnetic order at 0 K.", "The dispersion's lines are in the reciprocal axes of the conventional cell, and run from Γ up to the wave that doubles the primitive cell. A point with * is interpolated, which is least sure for the lowest branches, and can make a real mode imaginary, or an imaginary one real. At ζ = 0 the longitudinal modes have their shift for that direction. On a superlattice under 10 Å across, a low mode with * can be off by half or more, as one was in our test of HfVGe."]}, "run_times": {"this_property": ["r²SCAN+U single point, 147 runs (spin-polarised): from 8 s (18 atoms, 144 k-points) to 6.9 min (144 atoms, 18 k-points) on 16 vCPUs, summing to 2.7 h.", "PBEsol+U single point (18 atoms, 60 k-points, spin-polarised): 17 s on 4 vCPUs (Intel Xeon).", "PBEsol+U single point (18 atoms, 192 k-points, spin-polarised): 14 s on 16 vCPUs (Intel Xeon).", "PBEsol+U relaxation (18 atoms, 60 k-points, spin-polarised, 7 steps): 14 s on 16 vCPUs (Intel Xeon).", "PBEsol+U single point with band energies, 3 runs (18 atoms, 192 k-points, spin-polarised): from 13 s (bands at 32 k-points) to 19 s (bands at 121 k-points) on 16 vCPUs (Intel Xeon), summing to 49 s.", "PBEsol+U DFPT permittivity and Born charges with their ground state (18 atoms, 120 k-points, further k-points of its own for the field's response, spin-polarised): 58 s on 16 vCPUs (Intel Xeon).", "phonopy, phonon spectrum and thermal properties from given force constants (18 atoms): 15 s on 4 vCPUs (Intel Xeon).", "phonopy, phonon spectrum and thermal properties from given force constants (18 atoms): 57 s on 1 vCPU (Intel Xeon).", "phonopy, phonon density of states from given force constants (18 atoms): 19 s on 1 vCPU (Intel Xeon).", "phonopy, phonon dispersion from given force constants (18 atoms): 1 s on 1 vCPU (Intel Xeon).", "Together these used 44 vCPU-hours."]}}